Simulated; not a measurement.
{"formula": "Y2Ni17", "space_group": "R-3m", "property": "magnetic ground state among collinear orders", "method": {"name": "r²SCAN", "program": "dft", "known_error": "On metals of V to Ni other than oxides and halides in our tests, it told rightly whether a magnet has a net moment or is an antiferromagnet in 82 of 96, made strong magnets' net moments 14% too large on average, and gave moments to 13 of 22 that have no magnetic order. Its competing phases and elements may have used any of our builds. Put on one zero, their energies agreed within 0.13 meV per atom in nine of ten, but about one magnetic run in fifty ended in another state."}, "notes": ["The moments are spins alone, and a site's is that within a sphere whose radius is about 0.4 of its atom's shortest bond.", "A label such as Ni1 counts that element's sites, in the structure's order.", "Moments that are too large can reverse the polarisation's sign, as they do in iron.", "In our tests r²SCAN made most magnetic metals' net moments too large, a few by over half. A weak moment can be several times too large, and even a large one may not be real."], "caution": "Some of these results are doubtful; see the notes after them.", "values": {"magnetic_order": "ferromagnetic", "kind_of_order_is_decided_in_this_method": true, "net_moment_μB_per_formula_unit": 8.93, "magnetisation_T": 0.45, "site_moments_μB": {"Y": -0.09, "Ni1": 0.64, "Ni2": 0.63, "Ni3": 0.64, "Ni4": 0.57}, "spin_polarisation_at_fermi_level_percent": -71, "list_of_orders": [{"order": "parallel spins", "energy_meV_per_magnetic_atom": 0}, {"order": "no moments", "energy_meV_per_magnetic_atom": 52}]}, "measured": ["Measured on Y2Ni17 (P63/mmc): saturation moment per atom 0.26 μB.", "Measured on Y2Ni17 (P63/mmc): saturation moment per atom 0.242 μB (magnetic measurement).", "Measured on Y2Ni17 (P63/mmc): saturation moment per atom 0.259 μB."], "structure": {"cell": {"a": 8.222, "c": 11.936}, "sites": [["Y", "6c", 0, 0, 0.3404], ["Ni", "6c", 0, 0, 0.0984], ["Ni", "9d", 0.5, 0, 0.5], ["Ni", "18f", 0.2913, 0, 0], ["Ni", "18h", 0.1662, 0.8338, 0.1786]], "relaxed_in": "r²SCAN", "starting_structure": "a calculated one from the Alexandria database"}, "ground_state": {"method": "r²SCAN", "program": "dft", "energy_above_hull_meV_per_atom": 16}, "notes_on_the_results": {"notes": ["By their coarse meshes of k-points, the list's energies can be several meV off.", "The polarisation is averaged over about 0.1 eV, and is negative since it favours the minority spin.", "This is the lowest state found from ten collinear starts. The list's distances and energies, per Ni, are from rougher runs with fewer k-points, on the structure relaxed from parallel spins. With the two compared states relaxed and with the full k-points, the best other state lies 51 meV per Ni higher."]}}